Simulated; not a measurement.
{"formula": "SrPdIn", "space_group": "Pnma", "property": "electric field gradients and quadrupole couplings", "method": {"name": "r²SCAN", "program": "dft", "known_error": "In our tests on 74 crystals, 83 quadrupole couplings of various elements lay typically 10% from the measured ones, and within 25% four times in five, though small ones can be far off."}, "notes": ["The gradients are for atoms at rest. Vzz is the tensor's principal value of largest size. A coupling is the size of eQVzz/h, for the isotope's tabulated quadrupole moment Q (Stone, IAEA, INDC(NDS)-0833, 2021).", "Spin–orbit coupling is left out, which can move the gradients at and beside In. In our tests it moved some heavy elements' by next to nothing, and Bi's in Bi₂Se₃ by over half."], "caution": "Some of these results are doubtful; see the notes after them.", "structure": {"cell": {"a": 7.654, "b": 4.538, "c": 8.606}, "sites": [["Sr", "4c", 0.0335, 0.25, 0.1789], ["Pd", "4c", 0.2784, 0.25, 0.877], ["In", "4c", 0.1439, 0.25, 0.5627]], "relaxed_in": "r²SCAN", "starting_structure": "a calculated one from the Materials Project"}, "values": {"sites": {"Sr": {"Vzz_1e21_V_per_m2": 3.26, "asymmetry": 0.04, "isotope": "87Sr", "quadrupole_coupling_size_MHz": 24.0, "highest_NQR_line_MHz": 4.0}, "Pd": {"Vzz_1e21_V_per_m2": null}, "In": {"Vzz_1e21_V_per_m2": -7.41, "asymmetry": 0.18, "Vzz_axis": "at 53° to its shortest bond (to Pd)", "isotope": "115In", "quadrupole_coupling_size_MHz": 138, "highest_NQR_line_MHz": 23.0}}}, "ground_state": {"method": "r²SCAN", "program": "dft", "energy_above_hull_meV_per_atom": 0, "magnetic_order": "none"}, "notes_on_the_results": {"notes": ["In 10²¹ V/m², Vzz comes out as +7.65 (asymmetry 0.71) at Pd. That isn't given as a value, since it's what is left of large parts that cancel, on which our codes have disagreed.", "By Löwdin's projections, In's p orbital along the axis of Vzz holds 0.80 electrons, and the two across it 0.67 each on average. These counts move charge from anions to cations, so they compare only between sites with like neighbours, and to about 0.03 electron. So small an imbalance says little about the gradient.", "At Sr, a coarser mesh of k-points may change the gradient by up to a quarter, or by 0.04 × 10²¹ V/m² where it is small."]}, "run_times": {"this_property": ["r²SCAN single point with electric field gradients, 2 runs (12 atoms): 14 s (320 k-points) and 21 s (600 k-points) on 16 vCPUs (Intel Xeon).", "r²SCAN single point (12 atoms, 320 k-points): 10 s on 16 vCPUs (AMD EPYC).", "Together these used 12 vCPU-minutes."]}}